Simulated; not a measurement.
{"material": "amorphous SiO₂/largely crystalline HfO₂ with an oxide layer of 75% Ga and 25% Eu", "family": "dipole layers between amorphous silica and largely crystalline hafnia", "design": {"dopant": "Eu", "codopant": "Ga", "share": 75}, "added_cations_1e14_per_cm2": {"Eu": 1.81, "Ga": 5.44}, "method": "Learned potentials made this structure. NEP89 quenched the two films, and PET-MAD relaxed them, and then, with every mass set to 25 u, melted the middle of the stack at 5000 K, held it at 3200 K for 4.5 ps, cooled it to 1400 K in 9 ps and then to 100 K, and relaxed it. r²SCAN in VASP at 420 eV (PAW, Γ point, dipole correction) then relaxed it for up to 12 steps, towards 0.12 eV/Å. Atoms tagged 0 stayed where the potentials put them, and those tagged 2 moved as one body. A threshold shift is the vacuum step of a blank, which is the same stack with a layer of HfO₂, less this stack's. The learned potential is poor for open 4f shells, so it melted Y in place of Eu, and only the DFT relaxation tells the two apart. There Eu is trivalent, with its 4f electrons held in the core, so their levels are left out of the gap. Our DFT code has no PAW file of Eu, Gd or Yb with 4f in the core, so VASP calculated these cells. The undoped ones are our DFT code's.", "check_against_measurements": "This method missed its check: for six elements, differences between mean shifts were 0.32 V off, where 0.25 was allowed and predicting no change gives 0.44. That supports a large change's direction, and not its size. The other quantities are unchecked. No measured shift was compared for Eu. No measured shift was compared for Ga.", "limits": "There is no silicon channel, gate metal or fixed charge, and the layer was put at the interface by hand. The potentials have no explicit long-range electrostatics. PET-MAD's energies favour large dipoles more than r²SCAN's do, so it probably exaggerates differences between layers. The slab's free faces can set its gap. The melt's height is fixed by an assumed volume for each oxide, which the added thickness mostly repeats.", "note": "This is one small glass. Its step scatters from glass to glass by 0.6 to 1.2 V, depending on the layer, so only the mean of many is a prediction. A state's shares are of its weight inside VASP's PAW spheres, and another division would give other shares.", "zero_of_the_shifts": "The blank only adds HfO₂ to HfO₂, which should shift nothing, yet its vacuum step lies 0.26 ± 0.05 V from that of the stack with no layer, for an unknown cause. So the zero of these shifts is unsure by about that much, and those from the blank were mostly more negative than the measured ones. This layer's mean shift is negative from the blank and positive from the stack with no layer, so the calculation doesn't show which way it moves a threshold.", "threshold_shift_of_all_cells_V": {"mean": -0.096, "standard_error": 0.076, "cells": 128, "mean_from_the_stack_with_no_layer": 0.169}, "r2SCAN": {"vacuum_step_hafnia_less_silica_eV": -1.817, "slab_gap_eV": 4.074, "highest_filled_state_shares": {"Si": 0.01, "O": 0.94, "Hf": 0.01, "Eu": 0.05, "Ga": 0.0}, "lowest_empty_state_shares": {"Si": 0.0, "O": 0.26, "Hf": 0.5, "Eu": 0.03, "Ga": 0.2}, "threshold_shift_V": 0.201, "largest_force_left_eV_per_angstrom": 0.087, "dopants": {"Eu": {"effective_coordination_number": 5.03, "oxygen_bond_angstrom": 2.269, "share_of_its_oxygens_on_Si": 0.5, "share_of_its_oxygens_on_Hf": 0.6}, "Ga": {"effective_coordination_number": 4.49, "oxygen_bond_angstrom": 1.89, "share_of_its_oxygens_on_Si": 0.16, "share_of_its_oxygens_on_Hf": 0.84}}, "Si_O_Si_bridges": 42, "oxygens_on_one_Si": 12, "O_O_bonds": 0}, "structure_from_the_learned_potentials": {"cell_angstrom": [10.5, 10.5, 29.0], "elements": "Si O Si O O O O O O Si O O O O Si Si O Si O Si O O O O Si O Si Si O O Si O O Si Si Si O O O Si O Si O O O Si Si Si Si O O O O O O O O O O O Si Si O O Si O O Si O O O O Hf O O O O O O O O O O O Hf Hf Hf O Hf O O O O O Hf Hf O O Hf O Hf O O O Hf O O O O Hf Hf O O Hf O O O O Hf Hf O O Hf Hf O O Hf O O Hf O O O Hf Hf O O O Hf O Hf O Hf O Eu Ga O O Eu O Ga O O O Ga Ga O O O Ga O O O Ga", "tags": "11101010110010101110000110000110000010011010110111100110111000100001110011112122211211121222111221212222121122212221211121121112211112211221222211111111111111111111", "positions_angstrom": [[5.893, 7.999, 11.894], [9.917, 1.166, 10.187], [2.933, 9.866, 11.356], [9.895, 1.526, 6.338], [5.436, 1.875, 12.672], [2.95, 8.216, 5.616], [2.9, 8.758, 10.172], [3.954, 6.67, 9.041], [1.51, 2.436, 10.768], [8.371, 1.458, 10.662], [7.539, 0.433, 5.57], [5.524, 9.154, 5.541], [3.308, 9.375, 12.847], [8.316, 4.594, 7.982], [7.503, 8.984, 13.982], [4.426, 3.384, 8.864], [0.423, 1.795, 13.344], [7.294, 4.131, 9.179], [4.029, 0.456, 10.811], [0.412, 2.685, 6.881], [1.203, 8.597, 7.528], [1.874, 0.763, 8.506], [1.94, 2.366, 6.465], [7.362, 5.177, 10.402], [8.12, 5.859, 11.635], [10.326, 4.081, 6.316], [7.068, 9.426, 6.012], [8.041, 10.284, 8.611], [0.317, 2.795, 8.51], [5.438, 8.398, 10.364], [1.457, 1.596, 12.182], [9.375, 7.399, 7.562], [2.1, 6.208, 7.111], [9.219, 7.242, 5.944], [4.06, 9.236, 6.271], [2.875, 1.327, 7.316], [3.023, 1.943, 12.665], [3.12, 4.274, 8.536], [8.546, 5.795, 5.619], [8.638, 5.115, 14.659], [6.363, 9.28, 12.826], [1.636, 7.568, 6.338], [8.097, 5.147, 13.11], [5.764, 4.244, 8.511], [7.687, 2.766, 9.954], [4.307, 1.867, 11.55], [8.265, 1.59, 6.447], [4.199, 8.238, 9.317], [0.526, 6.831, 10.742], [4.467, 3.022, 10.447], [7.658, 0.032, 10.15], [0.289, 7.352, 5.411], [3.415, 0.221, 6.272], [1.48, 0.062, 11.554], [9.696, 6.036, 11.26], [9.588, 9.929, 8.275], [8.257, 1.621, 12.221], [4.74, 7.109, 12.654], [9.0, 8.785, 13.387], [7.849, 1.303, 8.026], [10.303, 8.498, 8.325], [2.657, 5.803, 8.585], [1.519, 5.988, 9.775], [7.112, 9.356, 7.644], [8.732, 4.411, 6.438], [4.313, 8.902, 7.822], [8.168, 8.371, 5.41], [0.812, 1.66, 9.513], [1.168, 7.316, 12.197], [10.486, 8.089, 9.874], [4.19, 2.051, 7.962], [7.878, 3.098, 5.945], [4.504, 1.549, 14.43], [3.211, 2.658, 15.275], [0.815, 5.884, 19.936], [7.634, 8.349, 19.505], [0.854, 4.217, 23.589], [4.528, 0.613, 19.993], [4.355, 4.218, 23.589], [0.855, 9.467, 23.59], [9.607, 1.808, 21.58], [1.899, 8.356, 17.393], [7.716, 10.303, 14.98], [7.855, 9.466, 23.589], [1.016, 6.618, 16.183], [2.435, 7.295, 19.501], [5.952, 7.271, 19.362], [4.356, 9.466, 23.589], [0.724, 9.916, 18.316], [6.106, 9.783, 21.77], [6.104, 1.81, 21.58], [9.606, 9.783, 21.769], [2.631, 0.261, 17.906], [1.188, 4.578, 16.456], [4.169, 4.618, 18.287], [2.604, 8.316, 23.16], [4.352, 7.026, 23.527], [7.877, 0.546, 20.011], [9.606, 3.066, 23.162], [2.406, 3.524, 18.804], [4.356, 5.651, 22.059], [7.857, 4.217, 23.59], [7.858, 7.024, 23.53], [4.357, 1.776, 23.536], [9.536, 7.253, 19.428], [2.605, 4.535, 21.771], [6.575, 0.282, 17.9], [1.229, 8.137, 14.764], [9.606, 4.53, 21.767], [6.106, 3.066, 23.163], [9.606, 8.315, 23.161], [6.049, 5.69, 18.035], [0.855, 7.024, 23.534], [4.357, 0.404, 22.064], [2.6, 7.062, 21.576], [4.286, 5.874, 19.924], [0.856, 1.776, 23.535], [4.766, 2.767, 18.779], [5.785, 6.624, 16.034], [3.07, 7.569, 13.702], [2.607, 1.814, 21.581], [7.317, 7.235, 11.785], [9.38, 1.969, 19.48], [2.605, 3.068, 23.164], [10.044, 6.188, 17.705], [0.913, 0.864, 19.842], [2.938, 1.653, 19.379], [6.107, 4.534, 21.771], [6.106, 7.059, 21.578], [3.875, 9.104, 17.127], [10.005, 3.623, 18.662], [6.215, 2.084, 15.284], [9.613, 0.709, 17.946], [7.857, 0.401, 22.062], [0.855, 5.653, 22.06], [6.886, 7.774, 14.847], [9.524, 8.759, 17.958], [7.855, 1.774, 23.532], [0.857, 0.403, 22.063], [0.815, 8.533, 19.787], [7.858, 5.65, 22.06], [9.609, 7.059, 21.578], [6.105, 8.316, 23.159], [2.606, 9.787, 21.772], [8.14, 4.627, 17.888], [0.974, 4.67, 18.374], [2.528, 6.015, 17.954], [7.568, 2.824, 18.998], [8.912, 1.731, 14.135], [4.108, 8.387, 19.148], [8.088, 9.882, 18.502], [9.867, 6.258, 14.767], [4.377, 4.995, 16.289], [3.984, 7.759, 15.525], [6.435, 0.496, 16.128], [2.761, 4.341, 15.478], [5.74, 8.108, 17.385], [7.489, 5.453, 15.808], [9.074, 3.646, 15.109], [10.394, 7.697, 13.57], [8.015, 5.867, 19.802], [4.635, 10.441, 15.763], [2.288, 5.837, 14.546], [6.154, 1.622, 19.471]]}, "structure_after_r2SCAN": {"cell_angstrom": [10.5, 10.5, 29.0], "elements": "Si O Si O O O O O O Si O O O O Si Si O Si O Si O O O O Si O Si Si O O Si O O Si Si Si O O O Si O Si O O O Si Si Si Si O O O O O O O O O O O Si Si O O Si O O Si O O O O Hf O O O O O O O O O O O Hf Hf Hf O Hf O O O O O Hf Hf O O Hf O Hf O O O Hf O O O O Hf Hf O O Hf O O O O Hf Hf O O Hf Hf O O Hf O O Hf O O O Hf Hf O O O Hf O Hf O Hf O Eu Ga O O Eu O Ga O O O Ga Ga O O O Ga O O O Ga", "tags": "11101010110010101110000110000110000010011010110111100110111000100001110011112122211211121222111221212222121122212221211121121112211112211221222211111111111111111111", "positions_angstrom": [[6.119, 8.043, 11.751], [9.984, 1.157, 10.204], [3.094, 9.912, 11.311], [9.895, 1.526, 6.338], [5.68, 1.854, 12.51], [2.95, 8.216, 5.616], [3.022, 8.76, 10.187], [3.954, 6.67, 9.041], [1.61, 2.453, 10.733], [8.436, 1.466, 10.666], [7.539, 0.433, 5.57], [5.524, 9.154, 5.541], [3.564, 9.452, 12.787], [8.316, 4.594, 7.982], [7.796, 9.02, 13.737], [4.426, 3.384, 8.864], [0.69, 1.896, 13.356], [7.301, 4.117, 9.172], [4.168, 0.485, 10.696], [0.412, 2.685, 6.881], [1.203, 8.597, 7.528], [1.874, 0.763, 8.506], [1.94, 2.366, 6.465], [7.434, 5.165, 10.392], [8.275, 5.843, 11.564], [10.326, 4.081, 6.316], [7.068, 9.426, 6.012], [8.041, 10.284, 8.611], [0.317, 2.795, 8.51], [5.596, 8.383, 10.237], [1.665, 1.645, 12.156], [9.375, 7.399, 7.562], [2.1, 6.208, 7.111], [9.219, 7.242, 5.944], [4.06, 9.236, 6.271], [2.875, 1.327, 7.316], [3.246, 1.962, 12.605], [3.12, 4.274, 8.536], [8.546, 5.795, 5.619], [8.969, 5.189, 14.519], [6.616, 9.354, 12.63], [1.636, 7.568, 6.338], [8.315, 5.097, 13.027], [5.764, 4.244, 8.511], [7.711, 2.754, 9.955], [4.486, 1.868, 11.467], [8.265, 1.59, 6.447], [4.279, 8.22, 9.289], [0.628, 6.865, 10.711], [4.526, 3.082, 10.442], [7.704, 0.047, 10.163], [0.289, 7.352, 5.411], [3.415, 0.221, 6.272], [1.65, 0.096, 11.577], [9.847, 6.019, 11.227], [9.588, 9.929, 8.275], [8.406, 1.664, 12.23], [4.981, 7.15, 12.523], [9.29, 8.843, 13.141], [7.849, 1.303, 8.026], [10.303, 8.498, 8.325], [2.657, 5.803, 8.585], [1.539, 5.966, 9.746], [7.112, 9.356, 7.644], [8.732, 4.411, 6.438], [4.313, 8.902, 7.822], [8.168, 8.371, 5.41], [0.849, 1.676, 9.51], [1.385, 7.362, 12.092], [10.537, 8.111, 9.869], [4.19, 2.051, 7.962], [7.878, 3.098, 5.945], [4.85, 1.557, 14.294], [3.605, 2.654, 15.202], [1.315, 5.856, 19.654], [8.095, 8.309, 19.168], [1.362, 4.202, 23.279], [5.003, 0.601, 19.692], [4.863, 4.202, 23.279], [1.363, 9.451, 23.28], [10.115, 1.793, 21.27], [2.355, 8.32, 17.201], [8.048, 10.269, 14.807], [8.363, 9.45, 23.279], [1.414, 6.614, 16.0], [2.884, 7.271, 19.216], [6.398, 7.251, 19.077], [4.864, 9.45, 23.279], [1.195, 9.897, 18.048], [6.614, 9.768, 21.46], [6.612, 1.795, 21.27], [10.114, 9.767, 21.459], [3.094, 0.234, 17.65], [1.567, 4.567, 16.22], [4.635, 4.602, 17.987], [3.112, 8.3, 22.85], [4.86, 7.01, 23.217], [8.422, 0.489, 19.721], [10.114, 3.051, 22.852], [2.899, 3.496, 18.536], [4.864, 5.636, 21.749], [8.365, 4.201, 23.28], [8.366, 7.009, 23.22], [4.865, 1.761, 23.226], [9.976, 7.251, 19.152], [3.113, 4.52, 21.461], [7.008, 0.264, 17.679], [1.548, 8.192, 14.664], [10.114, 4.515, 21.457], [6.614, 3.05, 22.853], [10.114, 8.3, 22.851], [6.45, 5.7, 17.766], [1.363, 7.009, 23.224], [4.865, 0.388, 21.754], [3.108, 7.046, 21.266], [4.756, 5.837, 19.64], [1.364, 1.76, 23.225], [5.238, 2.753, 18.466], [6.13, 6.662, 15.782], [3.351, 7.618, 13.555], [3.115, 1.798, 21.271], [7.529, 7.253, 11.694], [9.888, 1.925, 19.185], [3.113, 3.052, 22.854], [10.488, 6.195, 17.469], [1.391, 0.844, 19.554], [3.418, 1.643, 19.092], [6.615, 4.518, 21.461], [6.614, 7.044, 21.268], [4.295, 9.092, 16.926], [10.494, 3.594, 18.446], [6.591, 2.095, 15.104], [10.112, 0.702, 17.619], [8.365, 0.386, 21.752], [1.363, 5.637, 21.75], [7.18, 7.79, 14.56], [10.009, 8.749, 17.674], [8.363, 1.759, 23.222], [1.365, 0.388, 21.753], [1.272, 8.513, 19.519], [8.366, 5.635, 21.75], [10.117, 7.043, 21.268], [6.613, 8.301, 22.849], [3.114, 9.772, 21.462], [8.597, 4.581, 17.567], [1.457, 4.627, 18.13], [2.999, 5.989, 17.662], [8.065, 2.757, 18.719], [9.168, 1.803, 14.145], [4.557, 8.351, 18.917], [8.562, 9.861, 18.189], [10.214, 6.292, 14.573], [4.795, 4.998, 15.988], [4.322, 7.782, 15.333], [6.772, 0.474, 15.922], [3.137, 4.357, 15.235], [6.163, 8.131, 17.13], [7.838, 5.598, 15.622], [9.389, 3.774, 15.165], [10.684, 7.796, 13.475], [8.487, 5.859, 19.542], [4.998, 10.43, 15.55], [2.628, 5.865, 14.331], [6.628, 1.604, 19.172]]}, "run_times": ["melt and quench of 2 cells with the learned potential PET-MAD, 64 runs (164 atoms): 3,142 to 5,667 s each on 4 vCPUs (AMD EPYC).", "r²SCAN relaxation in VASP, 128 runs (164 atoms): 1,102 to 7,473 s each on 16 vCPUs (AMD EPYC, Intel Xeon).", "HSE06 single point in VASP, 4 runs (164 atoms): 1,458 to 1,995 s each on 16 vCPUs (AMD EPYC, Intel Xeon)."]}